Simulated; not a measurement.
{"formula": "La6GeS5", "space_group": "C2/m", "property": "plasma frequency and Fermi velocity", "method": {"name": "r²SCAN+rVV10", "program": "The DFT code and BoltzTraP2 26.3.1", "known_error": "In our tests on 28 metals, its plasma frequencies missed the measured ones by 13% in the median and were mostly too high, most of all in the magnets Fe and FeSn, at 1.7 and 2.6 times the measured."}, "notes": ["BoltzTraP2 interpolated the bands from 12014 irreducible k-points. The sums over the Fermi surface are at 300 K, without spin–orbit coupling. The plasma frequency is Drude's, unscreened. All electrons are taken to have one mean free path λ, which isn't calculated. Correlations that make electrons heavier are left out."], "structure": {"cell": {"a": 7.272, "b": 12.598, "c": 7.282, "beta": 109.45}, "sites": [["La", "4i", 0.2514, 0, 0.7498], ["La", "8j", 0.2492, 0.3328, 0.7493], ["Ge", "2a", 0, 0, 0], ["S", "2d", 0, 0.5, 0.5], ["S", "4g", 0, 0.333, 0], ["S", "4h", 0, 0.1652, 0.5]], "relaxed_in": "r²SCAN+rVV10", "starting_structure": "a calculated one from the Alexandria database"}, "values": {"plasma_frequency_eV": 4.24, "rms_fermi_velocity_1e5_m_per_s": 6.41, "resistivity_times_mean_free_path_1e-16_ohm_m2": 18.1, "lowest_plasma_frequency_eV": 4.14, "highest_plasma_frequency_eV": 4.37, "resistivity_times_mean_free_path_along_best_axis_1e-16_ohm_m2": 17.2, "resistivity_times_mean_free_path_along_worst_axis_1e-16_ohm_m2": 18.6}, "ground_state": {"method": "r²SCAN+rVV10", "program": "dft", "energy_above_hull_meV_per_atom": 4, "magnetic_order": "none"}, "notes_on_the_results": {"notes": ["The plasma frequency is 4.37 eV at 11° from [101], 4.19 at 11° from [10−1] and 4.14 along b, with a root mean square of 4.24. On their own k-mesh, these sums have 0.44 states per eV and atom at the Fermi level.", "The resistivity times λ is 17.2 × 10⁻¹⁶ Ω m² at 13° from [101], 18.5 at 13° from [10−1] and 18.6 along b, with a harmonic mean of 18.1."]}, "run_times": {"this_property": ["r²SCAN+rVV10 single point with band energies, 20 runs (12 atoms, 160 k-points): from 17 s (bands at 88 k-points) to 96 s (bands at 1,502 k-points) on 16 vCPUs (AMD EPYC), summing to 20 min.", "BoltzTraP2, band interpolation and Boltzmann transport, 4 runs (12 atoms, 6 bands): from 6 s (88 irreducible k-points) to 16 s (1,550 irreducible k-points) on 4 vCPUs (AMD EPYC), summing to 35 s.", "BoltzTraP2, band interpolation and Boltzmann transport, 2 runs (12 atoms, 6 bands): 55 s (4,057 irreducible k-points) and 9.2 min (12,014 irreducible k-points) on 32 vCPUs (AMD EPYC).", "Together these used 11 vCPU-hours."]}}